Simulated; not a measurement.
{"formula": "Mg4IrPtGe2", "space_group": "P-6m2", "property": "electric field gradients and quadrupole couplings", "method": {"name": "r²SCAN", "program": "our DFT code", "known_error": "In our tests on 74 crystals, 83 quadrupole couplings of various elements lay typically 10% from the measured ones, and within 25% four times in five, though small ones can be far off."}, "notes": ["The gradients are for atoms at rest. Vzz is the tensor's principal value of largest size. A coupling is the size of eQVzz/h, for the isotope's tabulated quadrupole moment Q (Stone, IAEA, INDC(NDS)-0833, 2021). A site's number counts its element's sites in the structure's order. The gradients are calculated with harder PAW data than usual, which can change the gradients at elements other than Ir by about a tenth.", "Spin–orbit coupling is left out, which can move the gradients at and beside Ir and Pt. In our tests it moved some heavy elements' by next to nothing, and Bi's in Bi₂Se₃ by over half.", "The gradient at Pt is what is left of large parts that cancel. In our repeats of gradients over 0.3 × 10²¹ V/m² that passed our other checks, our DFT code's and VASP's sizes differed by over a quarter at 3 of 36 sites of Pd and 12 of 55 of Pt.", "The gradient at Ir is less sure than the known error says. In our repeats of gradients over 0.3 × 10²¹ V/m² that passed our other checks, our DFT code's and VASP's sizes differed by over a quarter at 17 of 48 sites of Ni and 12 of 44 of Ir, against 4% of all others."], "caution": "Some of these results are doubtful; see the notes after them.", "structure": {"cell": {"a": 4.324, "c": 8.602}, "sites": [["Mg", "2g", 0, 0, 0.3294], ["Mg", "2h", "1/3", "2/3", 0.1628], ["Ir", "1a", 0, 0, 0], ["Pt", "1d", "1/3", "2/3", 0.5], ["Ge", "1e", "2/3", "1/3", 0], ["Ge", "1f", "2/3", "1/3", 0.5]], "relaxed_in": "r²SCAN", "starting_structure": "a calculated one from the Open Quantum Materials Database"}, "values": {"sites": {"Mg1": {"Vzz_1e21_V_per_m2": -0.91, "asymmetry": 0.0, "isotope": "25Mg", "quadrupole_coupling_size_MHz": 4.39, "highest_NQR_line_MHz": 1.32}, "Mg2": {"Vzz_1e21_V_per_m2": 0.34, "asymmetry": 0.0, "isotope": "25Mg", "quadrupole_coupling_size_MHz": 1.65, "highest_NQR_line_MHz": 0.496}, "Ge1": {"Vzz_1e21_V_per_m2": 19.6, "asymmetry": 0.0, "isotope": "73Ge", "quadrupole_coupling_size_MHz": 92.8, "highest_NQR_line_MHz": 15.5}, "Ge2": {"Vzz_1e21_V_per_m2": 14.8, "asymmetry": 0.0, "isotope": "73Ge", "quadrupole_coupling_size_MHz": 70.3, "highest_NQR_line_MHz": 11.7}}}, "ground_state": {"method": "r²SCAN", "program": "our DFT code", "energy_above_hull_meV_per_atom": 0, "magnetic_order": "none"}, "notes_on_the_results": {"notes": ["At Ir, a coarser mesh of k-points changes the gradient by 22%.", "By Löwdin's projections, Ir's d orbitals hold 8.47 electrons, and dxy + dx²−y² − (dxz + dyz)/2 − dz² is −0.04, with z along the axis of Vzz. These counts move charge from anions to cations, so they compare only between sites with like neighbours, and to about 0.03 electron. A positive imbalance makes Vzz more positive, but uneven p orbitals, which aren't counted, often outweigh it.", "At Mg1, Mg2, Pt, Ge1 and Ge2, a coarser mesh of k-points may change the gradient by up to a quarter, or by 0.04 × 10²¹ V/m² where it is small."]}, "run_times": {"this_property": ["Our DFT code, r²SCAN single point with electric field gradients (8 atoms, 3,610 k-points, 800 eV cutoff): 45 s on 16 vCPUs (AMD EPYC).", "Our DFT code, r²SCAN single point with electric field gradients (8 atoms, 1,800 k-points, 800 eV cutoff): 98 s on 4 vCPUs (AMD EPYC).", "Our DFT code, r²SCAN single point (8 atoms, 864 k-points): 28 s on 4 vCPUs (AMD EPYC).", "Together these used 20 vCPU-minutes."]}}